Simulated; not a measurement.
{"formula": "FrTlH", "space_group": "R-3m", "property": "relaxed structure and formation energy", "method": {"name": "r²SCAN+rVV10", "program": "our DFT code", "known_error": "On compounds with a large volume per atom in our tests, it missed measured formation enthalpies by 0.06 eV per atom and volumes by 1.7% on average."}, "notes": ["A learned potential took the relaxation's first steps, and DFT finished it. No distortion of lower symmetry was looked for, except any that an order of spins or orbitals brings, so the crystal may be unstable against one.", "The values with spin–orbit coupling rest on a further run, with no atom moved. All the others leave it out. In our tests on six compounds, our DFT code and VASP differed by 0.01 eV per atom on average in the coupling's effect on the formation energy.", "The hull is built from a list of measured and predicted phases of these elements, in the same method. Most of those were relaxed by a learned potential and then loosely by DFT, which in a few left the potential's cell as it was.", "The formation energy leaves out zero-point energy, which matters with so much hydrogen.", "The formation energy is relative to bcc Fr (a calculated form, as the solid has never been made), hcp Tl and H₂ molecules.", "Our list of phases has no other structure of this formula, so none was compared.", "Nearly all the compounds of Fr from which the hull is built are copies of like elements' compounds, so a missing competing phase is likelier than usual.", "Francium has no stable isotope, so this crystal is radioactive.", "Its two gaps alone don't show whether spin–orbit coupling has inverted the bands."], "caution": "Some of these results are doubtful; see the notes after them.", "structure": {"cell": {"a": 5.427, "c": 23.309}, "sites": [["Fr", "6c", 0, 0, 0.1025], ["Tl", "6c", 0, 0, 0.3273], ["H", "6c", 0, 0, 0.2412]], "relaxed_in": "r²SCAN+rVV10", "before_relaxation": {"source": "a guess, made by putting other elements into another crystal's structure, with its cell estimated from like compounds, by learned potentials and a fit to DFT's volumes", "space_group": "R-3m", "cell": {"a": 5.53, "c": 23.162}, "sites": [["Fr", "6c", 0, 0, 0.1035], ["Tl", "6c", 0, 0, 0.3279], ["H", "6c", 0, 0, 0.2409]]}}, "values": {"formation_energy_eV_per_atom": -0.157, "energy_above_hull_meV_per_atom": 0, "band_gap_eV": 0.0, "states_at_fermi_level_per_eV_per_atom": 0.06, "unenhanced_sommerfeld_coefficient_mJ_per_K2_per_mol_of_atoms": 0.15, "density_g_per_cm3": 7.18, "volume_Å3_per_atom": 33.03, "magnetic_order": "none", "formation_energy_with_spin_orbit_eV_per_atom": -0.179, "band_gap_with_spin_orbit_eV": 0.53, "dimensions_of_bonding": 3, "is_polar": false, "nearest_neighbours_Å": {"Tl–H": 2.01, "Fr–H": 3.14}, "neighbours": {"Fr": "4 H (3 at 3.14 and 1 at 3.23 Å) and 6 Tl (3 at 3.86 and 3 at 4.03 Å)", "Tl": "1 H at 2.01 Å, 3 Tl at 3.15 Å and 6 Fr (3 at 3.86 and 3 at 4.03 Å)", "H": "1 Tl at 2.01 Å and 4 Fr (3 at 3.14 and 1 at 3.23 Å) [HTlFr₄ trigonal bipyramid]"}, "lowest_mixture_of_other_formulas": [{"formula": "Fr5Tl9", "space_group": "P-62m", "share_of_atoms": 0.518, "formation_energy_eV_per_atom": -0.165, "structure_is_by_analogy": true}, {"formula": "FrH", "space_group": "Fm-3m", "share_of_atoms": 0.296, "formation_energy_eV_per_atom": -0.226, "structure_is_by_analogy": true}, {"formula": "H2", "space_group": "I4/mmm", "share_of_atoms": 0.185, "formation_energy_eV_per_atom": -0.004, "structure_is_from": "the Materials Project"}], "energy_above_that_mixture_meV_per_atom": -3}, "notes_on_the_results": {"notes": ["The states at the Fermi level are averaged over about 0.1 eV. Its bands overlap so little that this average may be what gives it most of them, so they and the Sommerfeld coefficient are only rough.", "The relaxed crystal is itself among the listed phases, one built by analogy with a form of CsTlH.", "No moments survive from a start with parallel spins.", "It has no gap, as the valence and conduction bands overlap, by at least 0.05 eV.", "Its bands, in r²SCAN+rVV10, touch or overlap only slightly, and that functional can close a real gap."]}, "run_times": {"relaxation_and_ground_state": ["The learned potential PET-MAD, first guess at the structure, which DFT may not use (6 atoms): 12 s on 4 vCPUs (Intel Xeon).", "Our DFT code, r²SCAN+rVV10 single point, 4 runs (6 atoms): from 12 s (196 k-points, light settings) to 31 s (49 k-points, spin-polarised) on 4 vCPUs (Intel Xeon), summing to 88 s.", "Our DFT code, r²SCAN+rVV10 relaxation (6 atoms, 196 k-points, 7 steps): 40 s on 16 vCPUs (Intel Xeon).", "Our DFT code, r²SCAN+rVV10 single point with band energies, 2 runs (6 atoms, 256 k-points): 15 s (bands at 150 k-points) and 28 s (bands at 522 k-points) on 16 vCPUs (Intel Xeon).", "Our DFT code, r²SCAN+rVV10 single point with band energies (6 atoms, 256 k-points, bands at 14 k-points): 22 s on 4 vCPUs (Intel Xeon).", "Our DFT code, r²SCAN+rVV10 single point with density of states (6 atoms, 108 k-points, 864-point k-mesh for the density of states): 20 s on 4 vCPUs (Intel Xeon).", "Our DFT code, r²SCAN+rVV10+SOC single point with density of states (6 atoms, 108 k-points, 864-point k-mesh for the density of states): 45 s on 16 vCPUs (Intel Xeon).", "Our DFT code, r²SCAN+rVV10+SOC single point with band energies, 2 runs (6 atoms, 108 k-points): 36 s (bands at 10 k-points) and 2.0 min (with a search for the band edges over many further k-points) on 16 vCPUs (Intel Xeon).", "Together these used 85 vCPU-minutes."]}}